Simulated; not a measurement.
{"formula": "C12H12BiI3N2", "space_group": "P-1", "property": "refractive index and optical absorption", "method": {"name": "r²SCAN+rVV10 by independent particles, moved to HSE06's gap, without excitons, local fields, phonons or spin–orbit coupling", "program": "dft", "known_error": "In our tests on 54 crystals with direct gaps over 1.2 eV, it missed the refractive index measured below the gap by 3% on average, while Abbe numbers were about a quarter too high, and absorption near the edge was often only half the measured."}, "notes": ["Local fields would lower the index and the absorption most for light polarised perpendicular to its chains. If p, d or f levels of Bi and I form a band edge, spin–orbit coupling mixes them, which can brighten a weak or forbidden transition, though not one that parity forbids, and can shrink the spread between polarisations.", "The onsets share the error of HSE06's gap. In our tests on 56 compounds of Tl, Pb or Bi, HSE06 without spin–orbit coupling missed the measured gap by 0.5 eV on average, and was usually too wide.", "Coordinates of k are in the reciprocal axes of the conventional cell.", "The remaining notes are on the crystal's structure and ground state.", "Without spin–orbit coupling, the gap in r²SCAN+rVV10 of a compound of Pb, Bi or Po can be far wider than the real one, as it is in PbTe and Bi₂Te₃.", "With spin–orbit coupling a gap in r²SCAN+rVV10 is usually too narrow, so it needn't be nearer the real one than the gap without."], "caution": "Some of these results are doubtful; see the notes after them.", "structure": {"cell": {"a": 9.194, "b": 9.843, "c": 10.822, "alpha": 67.88, "beta": 71.73, "gamma": 83.58}, "sites": [["N", "2i", 0.1224, 0.142, 0.1962], ["N", "2i", 0.2683, 0.2307, 0.7271], ["H", "2i", 0.0062, 0.6812, 0.8864], ["H", "2i", 0.1146, 0.4013, 0.6969], ["H", "2i", 0.1709, 0.5054, 0.0928], ["H", "2i", 0.2626, 0.9789, 0.2807], ["H", "2i", 0.2952, 0.5885, 0.6666], ["H", "2i", 0.2907, 0.4943, 0.3553], ["H", "2i", 0.3671, 0.7502, 0.2788], ["H", "2i", 0.4233, 0.5581, 0.0999], ["H", "2i", 0.4368, 0.0747, 0.7519], ["H", "2i", 0.4221, 0.3502, 0.3933], ["H", "2i", 0.4467, 0.5871, 0.8604], ["H", "2i", 0.4511, 0.1507, 0.2663], ["C", "2i", 0.0975, 0.2865, 0.145], ["C", "2i", 0.1965, 0.3895, 0.1336], ["C", "2i", 0.23, 0.3717, 0.7035], ["C", "2i", 0.248, 0.0966, 0.2374], ["C", "2i", 0.3272, 0.3432, 0.1774], ["C", "2i", 0.3317, 0.4756, 0.686], ["C", "2i", 0.3522, 0.1928, 0.2294], ["C", "2i", 0.4105, 0.1896, 0.7332], ["C", "2i", 0.4081, 0.459, 0.3187], ["C", "2i", 0.4353, 0.4487, 0.174], ["C", "2i", 0.4802, 0.4341, 0.6925], ["C", "2i", 0.4814, 0.7128, 0.2835], ["Bi", "2i", 0.0714, 0.0459, 0.7656], ["I", "2i", 0.0173, 0.7321, 0.4686], ["I", "2i", 0.1935, 0.8338, 0.0251], ["I", "2i", 0.3007, 0.9038, 0.599]], "relaxed_in": "r²SCAN+rVV10", "starting_structure": "a measured one from the Crystallography Open Database"}, "values": {"refractive_index_at_long_wavelengths": 2.0, "electronic_permittivity": 3.98, "refractive_index_at_589_nm": 2.09, "refractive_index_at_589_nm_by_polarisation": {"at 42° from a": 1.99, "at 15° from c": 2.06, "at 48° from a": 2.23}, "birefringence_at_long_wavelengths": 0.194, "birefringence_at_589_nm": 0.246, "abbe_number": 13, "onset_of_direct_absorption_at_1_per_μm_eV": 3.51, "onset_above_band_gap_eV": 0.21, "onset_of_direct_absorption_at_10_per_μm_eV": 3.7, "direct_absorption_at_589_nm_per_μm": 0, "efficiency_of_an_ideal_solar_cell_0.5_μm_thick_by_direct_absorption_percent": 1.2}, "ground_state": {"method": "r²SCAN+rVV10", "program": "dft", "energy_above_hull_meV_per_atom": 170, "magnetic_order": "none"}, "notes_on_the_results": {"notes": ["Every transition is moved up by 0.63 eV, which makes the least direct gap 3.30 eV, as in HSE06. That is also its band gap.", "The transition across r²SCAN+rVV10's least direct gap, at the zone-boundary point k = (0.5, −0.5, 0), is forbidden or nearly so: its Kane energy 2|p|²/m is under 0.01 eV. The first transition at that point whose mean Kane energy is 1 eV or more lies 1.00 eV higher.", "Some polarisation reaches 1 per μm at 3.49 eV, and at 3.86 eV all of them do, a spread of 0.37 eV. The first polarisation lies at 26° from c and the last at 41° from b, 87° apart.", "Up to 10 eV, the mean ε₂, smoothed by 0.1 eV, has peaks of 5.8 at 4.6 eV, 6.3 at 5.4 eV and 4.2 at 6.3 eV.", "Spin–orbit coupling, which is left out, narrows the least direct gap by 0.52 eV, and may move the onsets by as much. A solar cell's efficiency could be far from this one.", "The remaining notes are on the crystal's structure and ground state.", "The ground state's band edges weren't searched for again with spin–orbit coupling, so its gap with that may be too wide."]}, "run_times": {"this_property": ["HSE06 single point with band energies (60 atoms, 8 k-points, bands at 4 k-points): 37 s on 32 vCPUs (AMD EPYC).", "r²SCAN+rVV10 single point with independent-particle optics (60 atoms, 3×3×3 k-mesh, 318 bands, k·p interpolation between the k-points): 99 s on 16 vCPUs (AMD EPYC).", "r²SCAN+rVV10 single point with independent-particle optics (60 atoms, 3×3×3 k-mesh, 1 k-point for the optics, 94 empty bands): 84 s on 16 vCPUs (Intel Xeon).", "Together these used 69 vCPU-minutes."]}}